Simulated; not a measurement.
{"formula": "Y3Mg3Au2Zn", "space_group": "P-62m", "property": "relaxed structure and formation energy", "method": {"name": "r²SCAN", "program": "our DFT code", "known_error": "On alloys and other crystals with few anions or none in our tests, it missed measured formation enthalpies by 0.05 eV per atom and volumes by 1.5% on average. Its competing phases and elements may have used one too. Put on one zero, their energies agreed within 0.13 meV per atom in nine of ten, but about one magnetic run in fifty ended in another state."}, "notes": ["A learned potential took the relaxation's first steps, and DFT finished it. No distortion of lower symmetry was looked for, except any that an order of spins or orbitals brings, so the crystal may be unstable against one.", "The values with spin–orbit coupling rest on a further run, with no atom moved. All the others leave it out. In our tests on six compounds, our DFT code and VASP differed by 0.01 eV per atom on average in the coupling's effect on the formation energy.", "The hull is built from a list of measured and predicted phases of these elements, in the same method. Most of those were relaxed by a learned potential and then loosely by DFT, which in a few left the potential's cell as it was.", "In our tests the cohesive energies of 22 transition metals missed by 0.4 eV per atom on average, and a compound carries its elements' errors in proportion.", "The states at the Fermi level are averaged over about 0.1 eV.", "The formation energy is relative to hcp Y (ferromagnetic in r²SCAN, unlike the real metal; the moments lower that metal by about 40 meV per Y atom), hcp Mg, fcc Au and hcp Zn.", "Our list of phases has no other structure of this formula, so none was compared."], "structure": {"cell": {"a": 7.623, "c": 4.042}, "sites": [["Y", "3f", 0.4139, 0, 0], ["Mg", "3g", 0.7554, 0, 0.5], ["Au", "2d", "1/3", "2/3", 0.5], ["Zn", "1a", 0, 0, 0]], "relaxed_in": "r²SCAN", "before_relaxation": {"source": "a calculated one from the Open Quantum Materials Database", "space_group": "P-62m", "cell": {"a": 7.641, "c": 4.076}, "sites": [["Y", "3f", 0.4115, 0, 0], ["Mg", "3g", 0.7532, 0, 0.5], ["Au", "2d", "1/3", "2/3", 0.5], ["Zn", "1a", 0, 0, 0]]}}, "values": {"formation_energy_eV_per_atom": -0.599, "energy_above_hull_meV_per_atom": 0, "cohesive_energy_eV_per_atom": 3.47, "band_gap_eV": 0.0, "states_at_fermi_level_per_eV_per_atom": 0.68, "unenhanced_sommerfeld_coefficient_mJ_per_K2_per_mol_of_atoms": 1.59, "density_g_per_cm3": 6.52, "volume_Å3_per_atom": 22.6, "magnetic_order": "none", "formation_energy_with_spin_orbit_eV_per_atom": -0.622, "band_gap_with_spin_orbit_eV": 0.0, "states_at_fermi_level_with_spin_orbit_per_eV_per_atom": 0.63, "dimensions_of_bonding": 3, "is_polar": false, "nearest_neighbours_Å": {"Mg–Zn": 2.75, "Mg–Au": 2.94, "Y–Au": 3.06}, "neighbours": {"Y": "4 Au at 3.06 Å, 1 Zn at 3.16 Å and 6 Mg (2 at 3.30 and 4 at 3.41 Å)", "Mg": "2 Zn at 2.75 Å, 2 Au at 2.94 Å, 2 Mg at 3.23 Å and 6 Y (2 at 3.30 and 4 at 3.41 Å)", "Au": "3 Mg at 2.94 Å and 6 Y at 3.06 Å", "Zn": "6 Mg at 2.75 Å and 3 Y at 3.16 Å"}, "shortest_distances_of_other_pairs_Å": {"Y–Y": 3.98}, "lowest_mixture_of_other_formulas": [{"formula": "YMgAu", "space_group": "P-62m", "share_of_atoms": 0.5, "formation_energy_eV_per_atom": -0.738, "structure_is_from": "the Materials Project"}, {"formula": "Y3Mg3AuZn2", "space_group": "P-62m", "share_of_atoms": 0.5, "formation_energy_eV_per_atom": -0.455, "structure_is_from": "OQMD"}], "energy_above_that_mixture_meV_per_atom": -2}, "notes_on_the_results": {"notes": ["No lower state came from starting with parallel or opposed spins. The first, coarse run had moments, which died in the relaxation."]}, "run_times": {"relaxation_and_ground_state": ["The learned potential PET-MAD, first guess at the structure, which DFT may not use (9 atoms): 10 s on 4 vCPUs (Intel Xeon).", "Our DFT code, r²SCAN single point, 10 runs (9 atoms): from 13 s (250 k-points, light settings) to 32 s (225 k-points, spin-polarised, light settings) on 4 vCPUs (AMD EPYC), summing to 3.6 min.", "Our DFT code, r²SCAN single point, 4 runs (18 atoms, spin-polarised, light settings): from 17 s (5×5×5 k-mesh) to 35 s (180 k-points) on 16 vCPUs (AMD EPYC), summing to 1.8 min.", "Our DFT code, r²SCAN relaxation, 2 runs (9 atoms, 5 steps): 15 s (588 k-points) and 18 s (250 k-points, spin-polarised) on 16 vCPUs (AMD EPYC).", "Our DFT code, r²SCAN single point with band energies (9 atoms, 250 k-points, bands at 120 k-points): 15 s on 16 vCPUs (AMD EPYC).", "Our DFT code, r²SCAN single point with density of states (9 atoms, 112 k-points, 896-point k-mesh for the density of states): 21 s on 4 vCPUs (AMD EPYC).", "Our DFT code, r²SCAN+SOC single point with density of states (9 atoms, 112 k-points, 896-point k-mesh for the density of states): 25 s on 16 vCPUs (AMD EPYC).", "Together these used 64 vCPU-minutes."]}}